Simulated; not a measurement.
{"formula": "NiCu3Al6", "space_group": "P3m1", "property": "electric field gradients and quadrupole couplings", "method": {"name": "r²SCAN", "program": "dft", "known_error": "In our tests on 74 crystals, 83 quadrupole couplings of various elements lay typically 10% from the measured ones, and within 25% four times in five, though small ones can be far off."}, "caution": "Some of these results are doubtful; see the notes after them.", "values": {"sites": null}, "structure": {"cell": {"a": 4.092, "c": 9.829}, "sites": [["Ni", "1a", 0, 0, 0], ["Cu", "1a", 0, 0, 0.497], ["Cu", "1b", "1/3", "2/3", 0.1485], ["Cu", "1b", "1/3", "2/3", 0.6499], ["Al", "1a", 0, 0, 0.2458], ["Al", "1a", 0, 0, 0.7564], ["Al", "1b", "1/3", "2/3", 0.395], ["Al", "1b", "1/3", "2/3", 0.8999], ["Al", "1c", "2/3", "1/3", 0.0552], ["Al", "1c", "2/3", "1/3", 0.5754]], "relaxed_in": "r²SCAN", "starting_structure": "a guess, made by putting other elements into another crystal's structure, and relaxing or resizing it with learned potentials"}, "ground_state": {"method": "r²SCAN", "program": "dft", "energy_above_hull_meV_per_atom": 12, "magnetic_order": "none"}, "notes_on_the_results": {"notes": ["The gradients are for atoms at rest. Vzz is the tensor's principal value of largest size, in 10²¹ V/m², and η its asymmetry. C_Q is the size of eQVzz/h, for ⁶³Cu, which has spin 3/2 and Q = −220 mb (Stone, IAEA, INDC(NDS)-0833, 2021). A site's number counts its element's sites in the structure's order. None is given as a value, since a gradient at Cu didn't settle.", "The gradient at Cu1 didn't settle, since its Vzz of about +0.17 changes by 0.06 on a coarser mesh of k-points.", "At Cu2, Vzz = +0.41 along c (towards a neighbouring Al) and η = 0, so ⁶³Cu has C_Q = 2.17 MHz and its NQR line at 1.09 MHz. A coarser mesh of k-points changes it by 21%.", "The gradient at Cu3 didn't settle, since its Vzz of about +0.08 changes by 0.05 on a coarser mesh of k-points.", "By Löwdin's projections, Cu2's d orbitals hold 9.69 electrons, and dxy + dx²−y² − (dxz + dyz)/2 − dz² is +0.02, with z along the axis of Vzz. These counts move charge from anions to cations, so they compare only between sites with like neighbours, and to about 0.03 electron. A positive imbalance makes Vzz more positive, but uneven p orbitals, which aren't counted, often outweigh it.", "Vzz at other sites: Ni +1.95, Al1 −2.10, Al2 −1.95, Al3 −1.79, Al4 −1.00, Al5 +4.07, Al6 +2.60.", "At another element's site that isn't called unsure, a coarser mesh of k-points may change the gradient by up to a quarter, or by 0.04 × 10²¹ V/m² where it is small."]}, "run_times": {"this_property": ["r²SCAN single point with electric field gradients, 2 runs (10 atoms): 19 s (1,701 k-points) and 30 s (3,087 k-points) on 16 vCPUs (AMD EPYC).", "r²SCAN single point (10 atoms, 576 k-points): 35 s on 4 vCPUs (AMD EPYC).", "Together these used 15 vCPU-minutes."]}}